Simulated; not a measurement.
{"formula": "CsYbF3", "space_group": "Pm-3m", "property": "orbital make-up of the electronic states", "method": {"name": "r²SCAN, with Löwdin's projections of the states", "program": "our DFT code", "known_error": "In our tests on 61 crystals, our DFT code and VASP agreed within 0.05 eV on a centre and 1 point on a share nine times in ten, but another choice of orbitals often changes a share by 10 to 60% of itself, and typically moves a centre by 0.1 eV, or by 0.3 for an early metal's d and 0.7 for a metal's p."}, "notes": ["Our DFT code projects the states on free atoms' orbitals, made orthogonal by Löwdin's method, and our own script averages over energy, so counts and shares are approximate.", "A shell's centre is the mean energy of the middle 80% of its filled states, over all its element's atoms, and its marks are the means around their 10% and 90% points. Its count includes its share of the bonds, so a formally empty shell has one too.", "What a shell has below the lowest energy that is counted, as in the 2s bands of N, O and F, is left out, so its count can be short.", "Energies are from the Fermi level, and states are counted down to −12 eV, or −17 for Cs 5p. A shell may have gaps between its marks, so its centre is a mean and needn't be a level. Weight in a distant band can pull a mark far out, and the centre too.", "Densities of states are of both spins, and are converged to about 5%, except beside narrow peaks and in dips. Those at the Fermi level are averaged over about 0.1 eV, so beside a steep edge they take in its tail.", "The empty d shell of Cs isn't projected on, though those of Ca, Sr and Ba are. So the other atoms' figures take in part of that weight, and can read up to about a fifth higher than they would beside one of those three.", "The rest of the states lies in shells that aren't named, such as most elements' outer s, or in no orbital, as between the atoms. Most metals' empty p shells aren't projected on, so their neighbours' counts and shares take in part of that weight.", "The d shell of Yb is wide enough to take in part of the neighbours' states, so its weight in the filled states and at the Fermi level can be too high.", "These states are calculated without spin–orbit coupling, which would split Cs 5p and Yb 4f.", "The remaining notes are on the crystal's structure and ground state.", "r²SCAN binds trivalent Yb too weakly, by about 0.6 eV for each Yb atom beyond its usual error, and divalent YbCl₂ by 0.4, in our tests against measurement."], "caution": "The crystal's structure or ground state is in some doubt; see the notes after the results.", "values": {"filled_shells": {"Cs 5p": {"electrons_per_atom": 5.9, "centre_eV": -12.06, "lower_mark_eV": -12.3, "upper_mark_eV": -11.1}, "Yb 5d": {"electrons_per_atom": 0.6, "centre_eV": -8.65, "lower_mark_eV": -9.5, "upper_mark_eV": -8.2}, "Yb 4f": {"electrons_per_atom": 13.9, "centre_eV": -0.11, "lower_mark_eV": -0.2, "upper_mark_eV": 0.0}, "F 2p": {"electrons_per_atom": 5.6, "centre_eV": -8.35, "lower_mark_eV": -9.1, "upper_mark_eV": -7.9}}, "states_at_the_fermi_level_per_eV_per_atom": null, "mean_states_per_eV_per_atom_in_ranges_from_the_fermi_level": {"−1.5 to 0 eV": 1.87, "−0.3 to 0 eV": 9.33, "0 to 0.3 eV": 0.036, "0 to 1.5 eV": 0.096}, "shares_at_the_fermi_level_percent": {"Yb 4f": 99, "F 2p": 1, "the rest": 1}, "states_at_the_fermi_level_per_eV_per_atom_of_its_element": null}, "structure": {"cell": {"a": 4.591}, "sites": [["Cs", "1a", 0, 0, 0], ["Yb", "1b", 0.5, 0.5, 0.5], ["F", "3c", 0, 0.5, 0.5]], "relaxed_in": "r²SCAN", "starting_structure": "a calculated one from the Materials Project"}, "ground_state": {"method": "r²SCAN", "program": "our DFT code", "energy_above_hull_meV_per_atom": 4, "magnetic_order": "none"}, "notes_on_the_results": {"notes": ["No value is given for the states at the Fermi level, since the states vary too steeply with energy there for an average to describe them.", "Within 1.5 eV of the Fermi level the density of states, per eV and atom and averaged over about 0.1 eV, is highest (13.28) at −0.10 eV. It stays above half of that from −0.23 to −0.03 eV. Unaveraged, it is under 0.002, as in a gap or a very light band, from about −7.77 to −0.22 eV.", "The remaining notes are on the crystal's structure and ground state.", "r²SCAN puts ytterbium's filled 4f states too high, which often closes a gap. In that functional the crystal's electrons nearly fill whole bands, so the real one may well be a semiconductor."]}, "run_times": {"this_property": ["Our DFT code, r²SCAN single point with density of states (5 atoms, 8×8×8 k-mesh, 14×14×14 k-mesh for the density of states): 13 s on 4 vCPUs (AMD EPYC)."]}}